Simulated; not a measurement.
{"formula": "In5Al", "space_group": "P4/mmm", "property": "Bader charges", "method": {"name": "r²SCAN, with Bader's analysis of the density", "program": "our DFT code", "known_error": "In our tests on over 100 crystals, our DFT code's and VASP's mean charges of an element differed by 0.01 e in the median, and by about 0.3 e at most, in perchlorates, where our DFT code's match a calculation with all the electrons."}, "notes": ["Sites are numbered by element in the order of the structure's list, and are given only where an element's atoms differ by 0.05 e or more.", "A Bader charge is not an oxidation state: in a salt it's usually smaller, and in an alloy it also counts how the atoms share the space.", "Our own script averages the atoms' charges, and gives any maximum of the density on a bond between two like atoms of a non-metal or metalloid to those atoms.", "Electrons between the atoms, as in an electride, count as an atom's unless the density has a maximum there."], "structure": {"cell": {"a": 3.232, "c": 14.153}, "sites": [["In", "1a", 0, 0, 0], ["In", "2g", 0, 0, 0.3543], ["In", "2h", 0.5, 0.5, 0.1759], ["Al", "1d", 0.5, 0.5, 0.5]], "relaxed_in": "r²SCAN", "starting_structure": "a calculated one from the Alexandria database"}, "values": {"mean_charges_e": {"In": -0.04, "Al": 0.19}, "charges_of_unlike_sites_e": {"In1": -0.01, "In2": -0.1, "In3": 0.02}, "mean_basin_volumes_Å3": {"In": 25.7, "Al": 19.2}}, "ground_state": {"method": "r²SCAN", "program": "our DFT code", "energy_above_hull_meV_per_atom": 89, "magnetic_order": "none"}, "run_times": {"this_property": ["Our DFT code, r²SCAN single point with Bader charges (6 atoms, 676 k-points): 8 s on 4 vCPUs (AMD EPYC)."]}}